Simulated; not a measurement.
{"property": "adsorption energy", "adsorbate": "Hacac", "adsorbate_name": "acetylacetone (enol)", "adsorbate_formula": "C5H8O2", "surface": "bare cubic TaN(100), distorted", "series": ["Adsorption of the β-diketones on bare cubic TaN(100), distorted, changing the end groups", "Adsorption of Hacac on the bare (100) faces of cubic nitrides and carbides, changing the compound"], "definition": "The energy of the slab with one adsorbate, less those of the relaxed clean slab and the free adsorbate, so that a negative one means binding. It has no zero-point, thermal or spin–orbit term.", "method": "Plane-wave PAW DFT, with a dipole correction and Gaussian smearing of 0.2 eV, extrapolated to none. r²SCAN+rVV10 relaxed the slabs at a cutoff of 570 eV with a Γ-centred 3×3 mesh. rev-vdW-DF2 and vdW-DF2 each relaxed the lowest structure and its references again, with no search of its own (so a looser form may be lower in it) and with the slab scaled to its own lattice, at 510 eV (570 for vdW-DF2). The free adsorbate is in a box, at Γ with 0.01 eV of smearing, relaxed from a conformer that the learned potential OrbMol chose. The DFT code's cutoffs are the middle of a smooth edge, and its single points have its search for lower electronic states. The slab's runs have no spin.", "slab": "The slab was cut from the bulk crystal, with 3 atomic layers. The lowest is held at the bulk's places. The best arrangements from annealing with the learned potential PET-MAD-S were at most 0.01 eV lower in DFT. Its cell has 48 Ta and 48 N, and one adsorbate on one side, which is 0.65 per nm².", "search": "The learned potential PET-MAD with D3 and another learned potential proposed poses from 240 starts and 48 further moves. DFT took a few steps in 10 trials, and went on to relax 4. The search was for the whole molecule, and didn't look for its reactions, whose products may lie much lower. Starts were put in contact, so a barrier may lie between the gas and a structure here.", "known_errors": "Against 5 measured energies of small molecules on RuO₂, IrO₂ and TiN, r²SCAN+rVV10 failed our check. It missed them by 0.47 eV on average (41% of their mean), mostly binding too strongly. The other methods' errors in the energies were 31% in rev-vdW-DF2, 17% in vdW-DF2 and 36% in RPBE. Against the RPA on its own structures, on Cu, Ru, Mo and TiN, r²SCAN+rVV10 bound molecules more strongly by 0.42 eV on average (44%, in 38 cases), and atoms and radicals by 0.45 eV (12%, in 17). rev-vdW-DF2 did so by 21% and 13%. In 70 random cases, two searches that were at least as thorough as this one differed by over 0.05 eV in five (by up to 1.2 eV, or about 50%), and in a sixth only one of them found a minimum with the molecule whole. So a lower structure is missed in a few per cent or more. In 25 cases, 1.3 to 2 times the area moved the energy by 0.02 eV on average (1%), and 0.19 at most. On ten metallic faces two more held layers moved CO's and O's energies by 0.06 eV on average (2%), and by 0.13 at most. ", "notes": ["Real cubic TaN has vacancies. This perfect, thin slab distorts, which lifts one top N in four and lowers the energy by about 0.17 eV for each top Ta. That pattern is this cell's, not a measured one, and an adsorbate can change it.", "The energies here count from a higher, metastable form."], "adsorption_energy_eV": {"r²SCAN+rVV10": -3.41, "rev-vdW-DF2": -2.99, "vdW-DF2": -2.53}, "agreement": "The 3 functionals agree on the sign. They span 0.88 eV, or 26% of r²SCAN+rVV10's value.", "lower_product_from_another_start": {"about": "So in r²SCAN+rVV10 the whole adsorbate is at best metastable. The barrier to this wasn't calculated and may be high, and other products may lie lower.", "binding": "It is split into C5H7O (bonded to the surface's Ta) and OH (bonded to the surface's Ta). Within the adsorbate 1 C–O bond opened.", "energy_from_the_same_zero_eV": {"r²SCAN+rVV10": -4.14, "rev-vdW-DF2": -3.55, "vdW-DF2": -3.79}}, "log10_of_the_desorption_rate_per_s": {"about": "Only an estimate, which takes the binding energy for the barrier. Its prefactor of 1e16 per second is assumed, and could be off by two or three powers of ten. Each 0.1 eV of error in the energy is about another, and r²SCAN+rVV10 mostly binds too strongly, so the true rate is probably higher, and may lie outside the range. A reaction may come first.", "150 °C": {"r²SCAN+rVV10": -25, "range_over_the_functionals": [-25, -14]}, "300 °C": {"r²SCAN+rVV10": -14, "range_over_the_functionals": [-14, -6]}}, "in_r²SCAN+rVV10": {"geometry": {"about": "A bond here is a distance within 0.4 Å of the sum of two covalent radii, or 0.3 Å with H.", "binding": "2 of its O are each bonded to 1 Ta of the surface; 2 of its C are each bonded to 1 Ta of the surface.", "bonds_to_the_surface": {"adsorbate O (which had bonds to 1 C) to surface Ta (which had 5 N among its neighbours)": {"ang": [2.08], "bond_index_ICOBI": [0.55]}, "adsorbate C (which had bonds to 2 C and 1 O) to surface Ta (which had 5 N among its neighbours)": {"ang": [2.31], "bond_index_ICOBI": [0.59]}, "adsorbate O (which had bonds to 1 C and 1 H) to surface Ta (which had 5 N among its neighbours)": {"ang": [2.23], "bond_index_ICOBI": [0.38]}, "adsorbate C (which had bonds to 2 C and 1 H) to surface Ta (which had 5 N among its neighbours)": {"ang": [2.78], "bond_index_ICOBI": [0.18]}}, "height_of_its_lowest_O_over_the_outermost_N_ang": 1.59, "its_most_changed_bonds_free_and_adsorbed_ang": {"C–O": [[1.312, 1.529], [1.254, 1.346]], "C–C": [[1.376, 1.494], [1.426, 1.378], [1.486, 1.517], [1.501, 1.499]], "O–H": [[1.036, 0.984]]}, "largest_move_in_the_slab_but_for_H_ang": {"N": 0.24}, "shortest_distance_to_its_periodic_images_ang": 5.84}, "parts_of_the_energy_eV": {"straining_the_slab": 0.84, "straining_the_adsorbate": 3.03, "between_its_periodic_images_without_the_slab": 0.0, "joining_the_two_in_those_shapes": -7.28}, "rVV10's_term_within_the_whole_eV": -0.7, "bader_charges_e": {"net_on_the_adsorbate's_atoms": -1.18, "at_its_closest_bonds_before_and_after": {"adsorbate O (which had bonds to 1 C)": [-1.2, -1.25], "adsorbate C (which had bonds to 2 C and 1 O)": [0.68, 0.07], "adsorbate O (which had bonds to 1 C and 1 H)": [-1.2, -1.14], "adsorbate C (which had bonds to 2 C and 1 H)": [-0.05, -0.16]}}, "dipole_of_the_free_adsorbate_debye": 3.12, "work_function_clean_and_covered_eV": [3.35, 3.26], "d_band_centre_of_the_clean_site_from_the_fermi_level_eV": {"Ta": 0.54}, "other_relaxed_structures": [{"binding": "2 of its O are each bonded to 1 Ta of the surface; 1 of its C is bonded to 1 Ta of the surface. Within the adsorbate 1 O–H bond opened and 1 O–H bond formed.", "closest_bonds": ["adsorbate O (which had bonds to 1 C and 1 H) to surface Ta (which had 5 N among its neighbours), 2.06 Å", "adsorbate O (which had bonds to 1 C) to surface Ta (which had 5 N among its neighbours), 2.19 Å"], "energy_from_the_same_zero_eV": -3.31}], "structure": {"about": "In Å, from the slab's nearest atom, with z along the outward normal.", "cell_ang": [[12.409, 0.0, 0.0], [0.0, 12.409, 0.0], [0.0, 0.0, 26.0]], "adsorbate": ["C 2.14 -1.18 3.11", "C 1.77 0.10 2.43", "O 0.49 0.17 2.01", "C 2.62 1.19 2.43", "C 2.33 2.62 2.10", "C 2.80 3.55 3.20", "O 0.82 2.83 2.01", "H 1.85 -2.04 2.49", "H 1.58 -1.26 4.04", "H 3.21 -1.24 3.32", "H 3.58 1.04 2.91", "H 2.33 3.33 4.17", "H 3.88 3.48 3.31", "H 2.56 4.59 2.94", "H 0.42 1.96 2.25"], "nearest_atoms_of_the_slab": ["Ta 0.00 0.00 0.00", "Ta 0.07 3.12 -0.07", "Ta 3.22 3.04 0.02", "N 1.62 -1.59 -0.04", "N 1.61 1.51 -0.17", "N -1.44 1.58 0.36", "Ta 3.26 0.08 -0.04", "N 1.62 4.71 0.00", "N 4.83 1.57 0.31", "Ta 3.27 -3.15 -0.11", "N -1.53 -1.58 0.23", "N 4.66 4.66 0.35", "N 4.66 -1.55 0.37", "Ta -0.04 -3.18 -0.11", "N -1.51 4.67 0.25", "Ta 3.27 6.26 -0.11", "N 1.64 -4.65 0.08"]}}, "as_the_other_functionals_relaxed_it": {"rev-vdW-DF2": {"lattice_longer_by_percent": 0.4, "bond_from_its_O_to_Ta_ang": 2.1}, "vdW-DF2": {"lattice_longer_by_percent": 2.9, "binding": "2 of its O are each bonded to 1 Ta of the surface; 1 of its C is bonded to 1 Ta of the surface.", "bond_from_its_O_to_Ta_ang": 2.07, "note": "Relaxed again without the adsorbate, its slab ended 0.05 eV below its first form in this functional, and its energies count from that lower one."}}, "orbital_levels_from_the_vacuum_eV": {"about": "An empty level within 1.2 eV of the vacuum is left out.", "r²SCAN+rVV10": {"free_adsorbate": {"highest_filled": -6.14, "lowest_empty": -2.11}}}, "runs_below": "They are those on the slab with its adsorbate, and any that ran out of memory. The references' had like inputs, and are left out with their warnings. The first steps were stopped after six on purpose, which the DFT code can call a failure.", "run_times": ["run in the DFT code that needed more memory, 17 runs: 126 to 324 s each on 8 vCPUs (AMD EPYC).", "relaxations with a learned potential, and not DFT (111 atoms): 35 s on one shared H100.", "search for poses with the learned potential PET-MAD-S 1.6.0 and D3 (111 atoms): 1,464 s on 16 vCPUs (AMD EPYC).", "r²SCAN+rVV10 first steps from several poses in the DFT code, 3 runs (111 atoms): 1,172 to 2,643 s each on 16 vCPUs (AMD EPYC).", "r²SCAN+rVV10 relaxation, 4 runs (111 atoms): 949 to 1,668 s each on 16 vCPUs (AMD EPYC).", "r²SCAN+rVV10 single point, 3 runs (111 atoms): 601 to 1,210 s each on 16 vCPUs (AMD EPYC).", "rev-vdW-DF2 relaxation, 2 runs (111 atoms): 697 to 1,045 s each on 16 vCPUs (AMD EPYC).", "rev-vdW-DF2 single point, 2 runs (111 atoms): 156 to 188 s each on 16 vCPUs (AMD EPYC).", "vdW-DF2 relaxation, 2 runs (111 atoms): 1,123 to 1,700 s each on 16 vCPUs (AMD EPYC, Intel Xeon).", "vdW-DF2 single point, 2 runs (111 atoms): 241 to 251 s each on 16 vCPUs (AMD EPYC)."]}